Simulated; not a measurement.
{"series": "XPS shifts: pairs of H in oxygen vacancies in amorphous In–Ga oxide (In:Ga = 2:1)", "what_changes": "the site", "about": "These values are gathered from the members' own records, and the series may have further members that aren't given here. A pair of members is compared in the methods that have both. The methods disagree on it if two put it in opposite orders, each by more than any stated margin, and it's otherwise too close to tell if one is within that margin. Signs are counted likewise. A percentage is null where the mean size is within the margin. Agreement between methods doesn't show that they're right.", "quantities": [{"quantity": "the change from the perfect film in the mean initial-state shift of the O within 4 Å of the defect at charge 0, in eV", "methods_and_checks": ["Plane-wave PAW DFT in VASP 6.6.1, with the potentials In_d, Ga_d_GW, Zn, O and H, at 450 eV, in a periodic amorphous cell of about 72 metal atoms, made self-consistent at the one k-point (¼, ¼, ¼). Each run begins with a rough one in PBEsol, which in a charged cell gives a BRMIX warning, as it starts from neutral atoms. Every run is a single point at a structure that r²SCAN relaxed in our DFT code, in a cell that a learned potential had quenched. A defect's structure is a minimum from a search about one site. It needn't be the lowest there, nor its charge the stable one. The cell has one defect for about 100 O, and a uniform background cancels any charge. Its O are matched to the perfect film's by the least movement, which also names any vacant site, and a distance from the defect is from the nearest of that site and its H. r²SCAN and LAK are meta-GGAs, and HSE06 is a screened hybrid. A shift is a core electron's binding energy, as XPS sees it, less its element's mean in the perfect cell. An initial-state shift has no hole, and is that of the depth of r²SCAN's 1s level, for the metals too. A shift with the hole comes from the cost in total energy of taking an electron from one atom's O 1s, In 3d, Ga 2p or Zn 2p shell and out of the cell, while the valence electrons relax, without spin, and the atoms and the other core electrons are held. That cost less the 1s level's depth is set against its mean over eight O, or two atoms of that metal, drawn at random from the perfect cell, and the difference is added to the initial-state shift. A defect's cell is aligned with the perfect one on the levels of the half of the atoms that lie furthest from the defect. The atoms described are any hydroxyl's O, the nearest metal to any H on metal and, where electrons are trapped, the nearby metal or pair of metals whose spheres gain most s electrons in r²SCAN. Beside an H, those must also match the metals that hold the electrons in our DFT code. If that leaves no O or no metal, the most changed one is added, which is that within 4 Å whose 1s level the defect moves most, up or down. In, Ga and Zn count as bonded to O within 2.65, 2.35 and 2.5 Å, and to H within 2.45, 2.2 and 2.25, and H to O within 1.3. An initial-state shift can have the wrong sign beside a defect: in our first 450 or so defects, r²SCAN's hole added 0.4 to 1.0 eV at a hydroxyl, and took 0.3 to 1.0 eV from a metal with trapped electrons, 0.2 ± 0.1 from a hydride's metal and 0.1 ± 0.2 from an O beside a vacancy. Beside a charged defect that was alone, with no free carriers, the shifts would be roughly 0.2 eV higher for each positive charge and lower for each negative one, which can be 100% of them, and that isn't added. The few drawn atoms leave the zero of the shifts with a hole unsure by about 0.04 eV, or 8% of a shift of 0.5 eV. In five defects' cells, a cutoff of 600 eV or four k-points moved r²SCAN's shifts by at most 0.01 eV, or 2% of their mean size. Between gases, such shifts were within about 5% of those of PySCF with all electrons, though each metal had only two or three gases. No larger cell was tried, and no second code has repeated a film. Against hydroxyls' measured O 1s shifts in eight crystalline hydroxides and oxyhydroxides, r²SCAN's were 14% (0.16 eV) off on average, mostly too small, which passes our bar of 25%. LAK's and HSE06's were 12% off. In amorphous InGaZnO₄, ZnGa₂O₄ and ZnAl₂O₄, seven separations of O 1s from a metal's line, less the same in that metal's own oxide, were 92% (0.23 eV) off in r²SCAN, which misses that bar, though the sources themselves scatter by 0.1 to 0.3 eV. The shifts of metal–metal bonds in GaSe and InSe had the right sign and were 33% too small, but are too few for a test. No shift at a vacancy or a hydride was checked."], "members": [{"member": "cell 1, site 134", "r²SCAN": 0.04}, {"member": "cell 2, site 149", "r²SCAN": 0.19}, {"member": "cell 3, site 81", "r²SCAN": -0.07}, {"member": "cell 4, site 80", "note": "Its form leaves a lasting rearrangement of the film. Its form relaxes to another structure in HSE06.", "r²SCAN": -0.11}, {"member": "cell 5, site 160", "r²SCAN": 0.01}, {"member": "cell 6, site 78", "r²SCAN": 0.02}, {"member": "cell 7, site 164", "r²SCAN": -0.01}, {"member": "cell 8, site 99", "note": "Its form leaves a lasting rearrangement of the film.", "r²SCAN": -0.08}]}, {"quantity": "the change from the perfect film in the number of the cell's O with an initial-state shift of over +0.8 eV at charge 0", "methods_and_checks": ["Plane-wave PAW DFT in VASP 6.6.1, with the potentials In_d, Ga_d_GW, Zn, O and H, at 450 eV, in a periodic amorphous cell of about 72 metal atoms, made self-consistent at the one k-point (¼, ¼, ¼). Each run begins with a rough one in PBEsol, which in a charged cell gives a BRMIX warning, as it starts from neutral atoms. Every run is a single point at a structure that r²SCAN relaxed in our DFT code, in a cell that a learned potential had quenched. A defect's structure is a minimum from a search about one site. It needn't be the lowest there, nor its charge the stable one. The cell has one defect for about 100 O, and a uniform background cancels any charge. Its O are matched to the perfect film's by the least movement, which also names any vacant site, and a distance from the defect is from the nearest of that site and its H. r²SCAN and LAK are meta-GGAs, and HSE06 is a screened hybrid. A shift is a core electron's binding energy, as XPS sees it, less its element's mean in the perfect cell. An initial-state shift has no hole, and is that of the depth of r²SCAN's 1s level, for the metals too. A shift with the hole comes from the cost in total energy of taking an electron from one atom's O 1s, In 3d, Ga 2p or Zn 2p shell and out of the cell, while the valence electrons relax, without spin, and the atoms and the other core electrons are held. That cost less the 1s level's depth is set against its mean over eight O, or two atoms of that metal, drawn at random from the perfect cell, and the difference is added to the initial-state shift. A defect's cell is aligned with the perfect one on the levels of the half of the atoms that lie furthest from the defect. The atoms described are any hydroxyl's O, the nearest metal to any H on metal and, where electrons are trapped, the nearby metal or pair of metals whose spheres gain most s electrons in r²SCAN. Beside an H, those must also match the metals that hold the electrons in our DFT code. If that leaves no O or no metal, the most changed one is added, which is that within 4 Å whose 1s level the defect moves most, up or down. In, Ga and Zn count as bonded to O within 2.65, 2.35 and 2.5 Å, and to H within 2.45, 2.2 and 2.25, and H to O within 1.3. An initial-state shift can have the wrong sign beside a defect: in our first 450 or so defects, r²SCAN's hole added 0.4 to 1.0 eV at a hydroxyl, and took 0.3 to 1.0 eV from a metal with trapped electrons, 0.2 ± 0.1 from a hydride's metal and 0.1 ± 0.2 from an O beside a vacancy. Beside a charged defect that was alone, with no free carriers, the shifts would be roughly 0.2 eV higher for each positive charge and lower for each negative one, which can be 100% of them, and that isn't added. The few drawn atoms leave the zero of the shifts with a hole unsure by about 0.04 eV, or 8% of a shift of 0.5 eV. In five defects' cells, a cutoff of 600 eV or four k-points moved r²SCAN's shifts by at most 0.01 eV, or 2% of their mean size. Between gases, such shifts were within about 5% of those of PySCF with all electrons, though each metal had only two or three gases. No larger cell was tried, and no second code has repeated a film. Against hydroxyls' measured O 1s shifts in eight crystalline hydroxides and oxyhydroxides, r²SCAN's were 14% (0.16 eV) off on average, mostly too small, which passes our bar of 25%. LAK's and HSE06's were 12% off. In amorphous InGaZnO₄, ZnGa₂O₄ and ZnAl₂O₄, seven separations of O 1s from a metal's line, less the same in that metal's own oxide, were 92% (0.23 eV) off in r²SCAN, which misses that bar, though the sources themselves scatter by 0.1 to 0.3 eV. The shifts of metal–metal bonds in GaSe and InSe had the right sign and were 33% too small, but are too few for a test. No shift at a vacancy or a hydride was checked."], "members": [{"member": "cell 1, site 134", "r²SCAN": 0.0}, {"member": "cell 2, site 149", "r²SCAN": 1.0}, {"member": "cell 3, site 81", "r²SCAN": 0.0}, {"member": "cell 4, site 80", "note": "Its form leaves a lasting rearrangement of the film. Its form relaxes to another structure in HSE06.", "r²SCAN": 0.0}, {"member": "cell 5, site 160", "r²SCAN": -1.0}, {"member": "cell 6, site 78", "r²SCAN": 1.0}, {"member": "cell 7, site 164", "r²SCAN": 0.0}, {"member": "cell 8, site 99", "note": "Its form leaves a lasting rearrangement of the film.", "r²SCAN": 1.0}]}, {"quantity": "the change from the perfect film in the mean initial-state shift of the O other than a hydroxyl's within 4 Å of the defect at charge +2, in eV", "methods_and_checks": ["Plane-wave PAW DFT in VASP 6.6.1, with the potentials In_d, Ga_d_GW, Zn, O and H, at 450 eV, in a periodic amorphous cell of about 72 metal atoms, made self-consistent at the one k-point (¼, ¼, ¼). Each run begins with a rough one in PBEsol, which in a charged cell gives a BRMIX warning, as it starts from neutral atoms. Every run is a single point at a structure that r²SCAN relaxed in our DFT code, in a cell that a learned potential had quenched. A defect's structure is a minimum from a search about one site. It needn't be the lowest there, nor its charge the stable one. The cell has one defect for about 100 O, and a uniform background cancels any charge. Its O are matched to the perfect film's by the least movement, which also names any vacant site, and a distance from the defect is from the nearest of that site and its H. r²SCAN and LAK are meta-GGAs, and HSE06 is a screened hybrid. A shift is a core electron's binding energy, as XPS sees it, less its element's mean in the perfect cell. An initial-state shift has no hole, and is that of the depth of r²SCAN's 1s level, for the metals too. A shift with the hole comes from the cost in total energy of taking an electron from one atom's O 1s, In 3d, Ga 2p or Zn 2p shell and out of the cell, while the valence electrons relax, without spin, and the atoms and the other core electrons are held. That cost less the 1s level's depth is set against its mean over eight O, or two atoms of that metal, drawn at random from the perfect cell, and the difference is added to the initial-state shift. A defect's cell is aligned with the perfect one on the levels of the half of the atoms that lie furthest from the defect. The atoms described are any hydroxyl's O, the nearest metal to any H on metal and, where electrons are trapped, the nearby metal or pair of metals whose spheres gain most s electrons in r²SCAN. Beside an H, those must also match the metals that hold the electrons in our DFT code. If that leaves no O or no metal, the most changed one is added, which is that within 4 Å whose 1s level the defect moves most, up or down. In, Ga and Zn count as bonded to O within 2.65, 2.35 and 2.5 Å, and to H within 2.45, 2.2 and 2.25, and H to O within 1.3. An initial-state shift can have the wrong sign beside a defect: in our first 450 or so defects, r²SCAN's hole added 0.4 to 1.0 eV at a hydroxyl, and took 0.3 to 1.0 eV from a metal with trapped electrons, 0.2 ± 0.1 from a hydride's metal and 0.1 ± 0.2 from an O beside a vacancy. Beside a charged defect that was alone, with no free carriers, the shifts would be roughly 0.2 eV higher for each positive charge and lower for each negative one, which can be 100% of them, and that isn't added. The few drawn atoms leave the zero of the shifts with a hole unsure by about 0.04 eV, or 8% of a shift of 0.5 eV. In five defects' cells, a cutoff of 600 eV or four k-points moved r²SCAN's shifts by at most 0.01 eV, or 2% of their mean size. Between gases, such shifts were within about 5% of those of PySCF with all electrons, though each metal had only two or three gases. No larger cell was tried, and no second code has repeated a film. Against hydroxyls' measured O 1s shifts in eight crystalline hydroxides and oxyhydroxides, r²SCAN's were 14% (0.16 eV) off on average, mostly too small, which passes our bar of 25%. LAK's and HSE06's were 12% off. In amorphous InGaZnO₄, ZnGa₂O₄ and ZnAl₂O₄, seven separations of O 1s from a metal's line, less the same in that metal's own oxide, were 92% (0.23 eV) off in r²SCAN, which misses that bar, though the sources themselves scatter by 0.1 to 0.3 eV. The shifts of metal–metal bonds in GaSe and InSe had the right sign and were 33% too small, but are too few for a test. No shift at a vacancy or a hydride was checked."], "members": [{"member": "cell 1, site 134", "r²SCAN": 0.17}, {"member": "cell 2, site 149", "r²SCAN": 0.19}, {"member": "cell 3, site 81", "note": "Its form leaves a lasting rearrangement of the film.", "r²SCAN": 0.09}, {"member": "cell 4, site 80", "r²SCAN": 0.15}, {"member": "cell 5, site 160", "note": "Its form leaves a lasting rearrangement of the film.", "r²SCAN": 0.16}, {"member": "cell 6, site 78", "r²SCAN": 0.16}, {"member": "cell 7, site 164", "r²SCAN": 0.16}, {"member": "cell 8, site 99", "r²SCAN": 0.15}]}, {"quantity": "the change from the perfect film in the number of the cell's O other than a hydroxyl's with an initial-state shift of over +0.8 eV at charge +2", "methods_and_checks": ["Plane-wave PAW DFT in VASP 6.6.1, with the potentials In_d, Ga_d_GW, Zn, O and H, at 450 eV, in a periodic amorphous cell of about 72 metal atoms, made self-consistent at the one k-point (¼, ¼, ¼). Each run begins with a rough one in PBEsol, which in a charged cell gives a BRMIX warning, as it starts from neutral atoms. Every run is a single point at a structure that r²SCAN relaxed in our DFT code, in a cell that a learned potential had quenched. A defect's structure is a minimum from a search about one site. It needn't be the lowest there, nor its charge the stable one. The cell has one defect for about 100 O, and a uniform background cancels any charge. Its O are matched to the perfect film's by the least movement, which also names any vacant site, and a distance from the defect is from the nearest of that site and its H. r²SCAN and LAK are meta-GGAs, and HSE06 is a screened hybrid. A shift is a core electron's binding energy, as XPS sees it, less its element's mean in the perfect cell. An initial-state shift has no hole, and is that of the depth of r²SCAN's 1s level, for the metals too. A shift with the hole comes from the cost in total energy of taking an electron from one atom's O 1s, In 3d, Ga 2p or Zn 2p shell and out of the cell, while the valence electrons relax, without spin, and the atoms and the other core electrons are held. That cost less the 1s level's depth is set against its mean over eight O, or two atoms of that metal, drawn at random from the perfect cell, and the difference is added to the initial-state shift. A defect's cell is aligned with the perfect one on the levels of the half of the atoms that lie furthest from the defect. The atoms described are any hydroxyl's O, the nearest metal to any H on metal and, where electrons are trapped, the nearby metal or pair of metals whose spheres gain most s electrons in r²SCAN. Beside an H, those must also match the metals that hold the electrons in our DFT code. If that leaves no O or no metal, the most changed one is added, which is that within 4 Å whose 1s level the defect moves most, up or down. In, Ga and Zn count as bonded to O within 2.65, 2.35 and 2.5 Å, and to H within 2.45, 2.2 and 2.25, and H to O within 1.3. An initial-state shift can have the wrong sign beside a defect: in our first 450 or so defects, r²SCAN's hole added 0.4 to 1.0 eV at a hydroxyl, and took 0.3 to 1.0 eV from a metal with trapped electrons, 0.2 ± 0.1 from a hydride's metal and 0.1 ± 0.2 from an O beside a vacancy. Beside a charged defect that was alone, with no free carriers, the shifts would be roughly 0.2 eV higher for each positive charge and lower for each negative one, which can be 100% of them, and that isn't added. The few drawn atoms leave the zero of the shifts with a hole unsure by about 0.04 eV, or 8% of a shift of 0.5 eV. In five defects' cells, a cutoff of 600 eV or four k-points moved r²SCAN's shifts by at most 0.01 eV, or 2% of their mean size. Between gases, such shifts were within about 5% of those of PySCF with all electrons, though each metal had only two or three gases. No larger cell was tried, and no second code has repeated a film. Against hydroxyls' measured O 1s shifts in eight crystalline hydroxides and oxyhydroxides, r²SCAN's were 14% (0.16 eV) off on average, mostly too small, which passes our bar of 25%. LAK's and HSE06's were 12% off. In amorphous InGaZnO₄, ZnGa₂O₄ and ZnAl₂O₄, seven separations of O 1s from a metal's line, less the same in that metal's own oxide, were 92% (0.23 eV) off in r²SCAN, which misses that bar, though the sources themselves scatter by 0.1 to 0.3 eV. The shifts of metal–metal bonds in GaSe and InSe had the right sign and were 33% too small, but are too few for a test. No shift at a vacancy or a hydride was checked."], "members": [{"member": "cell 1, site 134", "r²SCAN": 1.0}, {"member": "cell 2, site 149", "r²SCAN": 2.0}, {"member": "cell 3, site 81", "note": "Its form leaves a lasting rearrangement of the film.", "r²SCAN": 3.0}, {"member": "cell 4, site 80", "r²SCAN": 0.0}, {"member": "cell 5, site 160", "note": "Its form leaves a lasting rearrangement of the film.", "r²SCAN": -2.0}, {"member": "cell 6, site 78", "r²SCAN": 0.0}, {"member": "cell 7, site 164", "r²SCAN": 3.0}, {"member": "cell 8, site 99", "r²SCAN": 1.0}]}, {"quantity": "the Ga 2p shift of the nearest metal to an H on metal at charge 0, with the hole, in eV", "methods_and_checks": ["Plane-wave PAW DFT in VASP 6.6.1, with the potentials In_d, Ga_d_GW, Zn, O and H, at 450 eV, in a periodic amorphous cell of about 72 metal atoms, made self-consistent at the one k-point (¼, ¼, ¼). Each run begins with a rough one in PBEsol, which in a charged cell gives a BRMIX warning, as it starts from neutral atoms. Every run is a single point at a structure that r²SCAN relaxed in our DFT code, in a cell that a learned potential had quenched. A defect's structure is a minimum from a search about one site. It needn't be the lowest there, nor its charge the stable one. The cell has one defect for about 100 O, and a uniform background cancels any charge. Its O are matched to the perfect film's by the least movement, which also names any vacant site, and a distance from the defect is from the nearest of that site and its H. r²SCAN and LAK are meta-GGAs, and HSE06 is a screened hybrid. A shift is a core electron's binding energy, as XPS sees it, less its element's mean in the perfect cell. An initial-state shift has no hole, and is that of the depth of r²SCAN's 1s level, for the metals too. A shift with the hole comes from the cost in total energy of taking an electron from one atom's O 1s, In 3d, Ga 2p or Zn 2p shell and out of the cell, while the valence electrons relax, without spin, and the atoms and the other core electrons are held. That cost less the 1s level's depth is set against its mean over eight O, or two atoms of that metal, drawn at random from the perfect cell, and the difference is added to the initial-state shift. A defect's cell is aligned with the perfect one on the levels of the half of the atoms that lie furthest from the defect. The atoms described are any hydroxyl's O, the nearest metal to any H on metal and, where electrons are trapped, the nearby metal or pair of metals whose spheres gain most s electrons in r²SCAN. Beside an H, those must also match the metals that hold the electrons in our DFT code. If that leaves no O or no metal, the most changed one is added, which is that within 4 Å whose 1s level the defect moves most, up or down. In, Ga and Zn count as bonded to O within 2.65, 2.35 and 2.5 Å, and to H within 2.45, 2.2 and 2.25, and H to O within 1.3. An initial-state shift can have the wrong sign beside a defect: in our first 450 or so defects, r²SCAN's hole added 0.4 to 1.0 eV at a hydroxyl, and took 0.3 to 1.0 eV from a metal with trapped electrons, 0.2 ± 0.1 from a hydride's metal and 0.1 ± 0.2 from an O beside a vacancy. Beside a charged defect that was alone, with no free carriers, the shifts would be roughly 0.2 eV higher for each positive charge and lower for each negative one, which can be 100% of them, and that isn't added. The few drawn atoms leave the zero of the shifts with a hole unsure by about 0.04 eV, or 8% of a shift of 0.5 eV. In five defects' cells, a cutoff of 600 eV or four k-points moved r²SCAN's shifts by at most 0.01 eV, or 2% of their mean size. Between gases, such shifts were within about 5% of those of PySCF with all electrons, though each metal had only two or three gases. No larger cell was tried, and no second code has repeated a film. Against hydroxyls' measured O 1s shifts in eight crystalline hydroxides and oxyhydroxides, r²SCAN's were 14% (0.16 eV) off on average, mostly too small, which passes our bar of 25%. LAK's and HSE06's were 12% off. In amorphous InGaZnO₄, ZnGa₂O₄ and ZnAl₂O₄, seven separations of O 1s from a metal's line, less the same in that metal's own oxide, were 92% (0.23 eV) off in r²SCAN, which misses that bar, though the sources themselves scatter by 0.1 to 0.3 eV. The shifts of metal–metal bonds in GaSe and InSe had the right sign and were 33% too small, but are too few for a test. No shift at a vacancy or a hydride was checked."], "members": [{"member": "cell 1, site 134, Ga 65 (4 O and 1 H)", "r²SCAN": -0.19, "LAK": -0.17, "HSE06": -0.22}, {"member": "cell 3, site 81, Ga 54 (3 O and 1 H)", "r²SCAN": 0.39, "LAK": 0.37, "HSE06": 0.42}, {"member": "cell 3, site 81, Ga 58 (3 O and 1 H)", "r²SCAN": 0.25, "LAK": 0.21, "HSE06": 0.28}, {"member": "cell 4, site 80, Ga 65 (3 O and 1 H)", "note": "Its form leaves a lasting rearrangement of the film. Its form relaxes to another structure in HSE06.", "r²SCAN": -0.14, "LAK": -0.23, "HSE06": -0.18}, {"member": "cell 5, site 160, Ga 51 (4 O and 1 H)", "r²SCAN": -0.36, "LAK": -0.36, "HSE06": -0.42}, {"member": "cell 5, site 160, Ga 64 (4 O and 1 H)", "r²SCAN": -0.09, "LAK": -0.07, "HSE06": -0.1}, {"member": "cell 7, site 164, Ga 58 (4 O and 1 H)", "r²SCAN": 0.0, "LAK": 0.0, "HSE06": 0.01}, {"member": "cell 7, site 164, Ga 62 (3 O and 1 H)", "r²SCAN": -0.06, "LAK": -0.06, "HSE06": -0.09}, {"member": "cell 8, site 99, Ga 62 (3 O and 1 H)", "note": "Its form leaves a lasting rearrangement of the film.", "r²SCAN": -0.38, "LAK": -0.4, "HSE06": -0.42}], "agreement": {"margin": 0.05, "all methods": {"on_each_member's_sign": {"agree": 8, "disagree": 0, "too_close_to_tell": 1}, "on_each_pair's_order": {"agree": 32, "disagree": 0, "too_close_to_tell": 4}}, "LAK against r²SCAN": {"on_each_member's_sign": {"agree": 8, "disagree": 0, "too_close_to_tell": 1}, "on_each_pair's_order": {"agree": 32, "disagree": 0, "too_close_to_tell": 4}, "mean_difference": -0.0144, "mean_absolute_difference_as_percent_of_the_mean_size": 11.3, "mean_absolute_difference_in_changes_between_members_as_percent_of_their_mean_size": 12.7}, "HSE06 against r²SCAN": {"on_each_member's_sign": {"agree": 8, "disagree": 0, "too_close_to_tell": 1}, "on_each_pair's_order": {"agree": 32, "disagree": 0, "too_close_to_tell": 4}, "mean_difference": -0.0156, "mean_absolute_difference_as_percent_of_the_mean_size": 15.1, "mean_absolute_difference_in_changes_between_members_as_percent_of_their_mean_size": 12.8}}}, {"quantity": "the In 3d shift of the nearest metal to an H on metal at charge +2, with the hole, in eV", "methods_and_checks": ["Plane-wave PAW DFT in VASP 6.6.1, with the potentials In_d, Ga_d_GW, Zn, O and H, at 450 eV, in a periodic amorphous cell of about 72 metal atoms, made self-consistent at the one k-point (¼, ¼, ¼). Each run begins with a rough one in PBEsol, which in a charged cell gives a BRMIX warning, as it starts from neutral atoms. Every run is a single point at a structure that r²SCAN relaxed in our DFT code, in a cell that a learned potential had quenched. A defect's structure is a minimum from a search about one site. It needn't be the lowest there, nor its charge the stable one. The cell has one defect for about 100 O, and a uniform background cancels any charge. Its O are matched to the perfect film's by the least movement, which also names any vacant site, and a distance from the defect is from the nearest of that site and its H. r²SCAN and LAK are meta-GGAs, and HSE06 is a screened hybrid. A shift is a core electron's binding energy, as XPS sees it, less its element's mean in the perfect cell. An initial-state shift has no hole, and is that of the depth of r²SCAN's 1s level, for the metals too. A shift with the hole comes from the cost in total energy of taking an electron from one atom's O 1s, In 3d, Ga 2p or Zn 2p shell and out of the cell, while the valence electrons relax, without spin, and the atoms and the other core electrons are held. That cost less the 1s level's depth is set against its mean over eight O, or two atoms of that metal, drawn at random from the perfect cell, and the difference is added to the initial-state shift. A defect's cell is aligned with the perfect one on the levels of the half of the atoms that lie furthest from the defect. The atoms described are any hydroxyl's O, the nearest metal to any H on metal and, where electrons are trapped, the nearby metal or pair of metals whose spheres gain most s electrons in r²SCAN. Beside an H, those must also match the metals that hold the electrons in our DFT code. If that leaves no O or no metal, the most changed one is added, which is that within 4 Å whose 1s level the defect moves most, up or down. In, Ga and Zn count as bonded to O within 2.65, 2.35 and 2.5 Å, and to H within 2.45, 2.2 and 2.25, and H to O within 1.3. An initial-state shift can have the wrong sign beside a defect: in our first 450 or so defects, r²SCAN's hole added 0.4 to 1.0 eV at a hydroxyl, and took 0.3 to 1.0 eV from a metal with trapped electrons, 0.2 ± 0.1 from a hydride's metal and 0.1 ± 0.2 from an O beside a vacancy. Beside a charged defect that was alone, with no free carriers, the shifts would be roughly 0.2 eV higher for each positive charge and lower for each negative one, which can be 100% of them, and that isn't added. The few drawn atoms leave the zero of the shifts with a hole unsure by about 0.04 eV, or 8% of a shift of 0.5 eV. In five defects' cells, a cutoff of 600 eV or four k-points moved r²SCAN's shifts by at most 0.01 eV, or 2% of their mean size. Between gases, such shifts were within about 5% of those of PySCF with all electrons, though each metal had only two or three gases. No larger cell was tried, and no second code has repeated a film. Against hydroxyls' measured O 1s shifts in eight crystalline hydroxides and oxyhydroxides, r²SCAN's were 14% (0.16 eV) off on average, mostly too small, which passes our bar of 25%. LAK's and HSE06's were 12% off. In amorphous InGaZnO₄, ZnGa₂O₄ and ZnAl₂O₄, seven separations of O 1s from a metal's line, less the same in that metal's own oxide, were 92% (0.23 eV) off in r²SCAN, which misses that bar, though the sources themselves scatter by 0.1 to 0.3 eV. The shifts of metal–metal bonds in GaSe and InSe had the right sign and were 33% too small, but are too few for a test. No shift at a vacancy or a hydride was checked."], "members": [{"member": "cell 1, site 134, In 44 (5 O and 1 H)", "r²SCAN": 0.14, "LAK": 0.11, "HSE06": 0.14}, {"member": "cell 2, site 149, In 5 (5 O and 1 H)", "r²SCAN": 0.09, "LAK": 0.12, "HSE06": 0.08}, {"member": "cell 6, site 78, In 9 (5 O and 1 H)", "r²SCAN": -0.1, "LAK": -0.1, "HSE06": -0.11}], "agreement": {"margin": 0.05, "all methods": {"on_each_member's_sign": {"agree": 3, "disagree": 0}, "on_each_pair's_order": {"agree": 2, "disagree": 0, "too_close_to_tell": 1}}, "LAK against r²SCAN": {"on_each_member's_sign": {"agree": 3, "disagree": 0}, "on_each_pair's_order": {"agree": 2, "disagree": 0, "too_close_to_tell": 1}, "mean_difference": 0.0, "mean_absolute_difference_as_percent_of_the_mean_size": 18.2, "mean_absolute_difference_in_changes_between_members_as_percent_of_their_mean_size": 25.0}, "HSE06 against r²SCAN": {"on_each_member's_sign": {"agree": 3, "disagree": 0}, "on_each_pair's_order": {"agree": 2, "disagree": 0, "too_close_to_tell": 1}, "mean_difference": -0.00667, "mean_absolute_difference_as_percent_of_the_mean_size": 6.1, "mean_absolute_difference_in_changes_between_members_as_percent_of_their_mean_size": 4.2}}}, {"quantity": "the In 3d shift of the nearest metal to an H on metal at charge 0, with the hole, in eV", "methods_and_checks": ["Plane-wave PAW DFT in VASP 6.6.1, with the potentials In_d, Ga_d_GW, Zn, O and H, at 450 eV, in a periodic amorphous cell of about 72 metal atoms, made self-consistent at the one k-point (¼, ¼, ¼). Each run begins with a rough one in PBEsol, which in a charged cell gives a BRMIX warning, as it starts from neutral atoms. Every run is a single point at a structure that r²SCAN relaxed in our DFT code, in a cell that a learned potential had quenched. A defect's structure is a minimum from a search about one site. It needn't be the lowest there, nor its charge the stable one. The cell has one defect for about 100 O, and a uniform background cancels any charge. Its O are matched to the perfect film's by the least movement, which also names any vacant site, and a distance from the defect is from the nearest of that site and its H. r²SCAN and LAK are meta-GGAs, and HSE06 is a screened hybrid. A shift is a core electron's binding energy, as XPS sees it, less its element's mean in the perfect cell. An initial-state shift has no hole, and is that of the depth of r²SCAN's 1s level, for the metals too. A shift with the hole comes from the cost in total energy of taking an electron from one atom's O 1s, In 3d, Ga 2p or Zn 2p shell and out of the cell, while the valence electrons relax, without spin, and the atoms and the other core electrons are held. That cost less the 1s level's depth is set against its mean over eight O, or two atoms of that metal, drawn at random from the perfect cell, and the difference is added to the initial-state shift. A defect's cell is aligned with the perfect one on the levels of the half of the atoms that lie furthest from the defect. The atoms described are any hydroxyl's O, the nearest metal to any H on metal and, where electrons are trapped, the nearby metal or pair of metals whose spheres gain most s electrons in r²SCAN. Beside an H, those must also match the metals that hold the electrons in our DFT code. If that leaves no O or no metal, the most changed one is added, which is that within 4 Å whose 1s level the defect moves most, up or down. In, Ga and Zn count as bonded to O within 2.65, 2.35 and 2.5 Å, and to H within 2.45, 2.2 and 2.25, and H to O within 1.3. An initial-state shift can have the wrong sign beside a defect: in our first 450 or so defects, r²SCAN's hole added 0.4 to 1.0 eV at a hydroxyl, and took 0.3 to 1.0 eV from a metal with trapped electrons, 0.2 ± 0.1 from a hydride's metal and 0.1 ± 0.2 from an O beside a vacancy. Beside a charged defect that was alone, with no free carriers, the shifts would be roughly 0.2 eV higher for each positive charge and lower for each negative one, which can be 100% of them, and that isn't added. The few drawn atoms leave the zero of the shifts with a hole unsure by about 0.04 eV, or 8% of a shift of 0.5 eV. In five defects' cells, a cutoff of 600 eV or four k-points moved r²SCAN's shifts by at most 0.01 eV, or 2% of their mean size. Between gases, such shifts were within about 5% of those of PySCF with all electrons, though each metal had only two or three gases. No larger cell was tried, and no second code has repeated a film. Against hydroxyls' measured O 1s shifts in eight crystalline hydroxides and oxyhydroxides, r²SCAN's were 14% (0.16 eV) off on average, mostly too small, which passes our bar of 25%. LAK's and HSE06's were 12% off. In amorphous InGaZnO₄, ZnGa₂O₄ and ZnAl₂O₄, seven separations of O 1s from a metal's line, less the same in that metal's own oxide, were 92% (0.23 eV) off in r²SCAN, which misses that bar, though the sources themselves scatter by 0.1 to 0.3 eV. The shifts of metal–metal bonds in GaSe and InSe had the right sign and were 33% too small, but are too few for a test. No shift at a vacancy or a hydride was checked."], "members": [{"member": "cell 1, site 134, In 47 (5 O and 1 H)", "r²SCAN": 0.4, "LAK": 0.42, "HSE06": 0.43}, {"member": "cell 2, site 149, In 32 (5 O and 1 H)", "r²SCAN": 0.18, "LAK": 0.21, "HSE06": 0.18}, {"member": "cell 2, site 149, In 5 (5 O and 1 H)", "r²SCAN": 0.17, "LAK": 0.21, "HSE06": 0.16}, {"member": "cell 4, site 80, In 33 (4 O and 1 H)", "note": "Its form leaves a lasting rearrangement of the film. Its form relaxes to another structure in HSE06.", "r²SCAN": -0.2, "LAK": -0.2, "HSE06": -0.22}, {"member": "cell 6, site 78, In 24 (4 O and 1 H)", "r²SCAN": -0.16, "LAK": -0.17, "HSE06": -0.17}, {"member": "cell 6, site 78, In 9 (5 O and 1 H)", "r²SCAN": -0.17, "LAK": -0.17, "HSE06": -0.19}, {"member": "cell 8, site 99, In 27 (4 O and 1 H)", "note": "Its form leaves a lasting rearrangement of the film.", "r²SCAN": 0.04, "LAK": 0.03, "HSE06": 0.0}], "agreement": {"margin": 0.05, "all methods": {"on_each_member's_sign": {"agree": 6, "disagree": 0, "too_close_to_tell": 1}, "on_each_pair's_order": {"agree": 17, "disagree": 0, "too_close_to_tell": 4}}, "LAK against r²SCAN": {"on_each_member's_sign": {"agree": 6, "disagree": 0, "too_close_to_tell": 1}, "on_each_pair's_order": {"agree": 17, "disagree": 0, "too_close_to_tell": 4}, "mean_difference": 0.01, "mean_absolute_difference_as_percent_of_the_mean_size": 8.3, "mean_absolute_difference_in_changes_between_members_as_percent_of_their_mean_size": 8.8}, "HSE06 against r²SCAN": {"on_each_member's_sign": {"agree": 6, "disagree": 0, "too_close_to_tell": 1}, "on_each_pair's_order": {"agree": 17, "disagree": 0, "too_close_to_tell": 4}, "mean_difference": -0.01, "mean_absolute_difference_as_percent_of_the_mean_size": 9.8, "mean_absolute_difference_in_changes_between_members_as_percent_of_their_mean_size": 9.2}}}, {"quantity": "the O 1s shift of a hydroxyl's O at charge +2, with the hole, in eV", "methods_and_checks": ["Plane-wave PAW DFT in VASP 6.6.1, with the potentials In_d, Ga_d_GW, Zn, O and H, at 450 eV, in a periodic amorphous cell of about 72 metal atoms, made self-consistent at the one k-point (¼, ¼, ¼). Each run begins with a rough one in PBEsol, which in a charged cell gives a BRMIX warning, as it starts from neutral atoms. Every run is a single point at a structure that r²SCAN relaxed in our DFT code, in a cell that a learned potential had quenched. A defect's structure is a minimum from a search about one site. It needn't be the lowest there, nor its charge the stable one. The cell has one defect for about 100 O, and a uniform background cancels any charge. Its O are matched to the perfect film's by the least movement, which also names any vacant site, and a distance from the defect is from the nearest of that site and its H. r²SCAN and LAK are meta-GGAs, and HSE06 is a screened hybrid. A shift is a core electron's binding energy, as XPS sees it, less its element's mean in the perfect cell. An initial-state shift has no hole, and is that of the depth of r²SCAN's 1s level, for the metals too. A shift with the hole comes from the cost in total energy of taking an electron from one atom's O 1s, In 3d, Ga 2p or Zn 2p shell and out of the cell, while the valence electrons relax, without spin, and the atoms and the other core electrons are held. That cost less the 1s level's depth is set against its mean over eight O, or two atoms of that metal, drawn at random from the perfect cell, and the difference is added to the initial-state shift. A defect's cell is aligned with the perfect one on the levels of the half of the atoms that lie furthest from the defect. The atoms described are any hydroxyl's O, the nearest metal to any H on metal and, where electrons are trapped, the nearby metal or pair of metals whose spheres gain most s electrons in r²SCAN. Beside an H, those must also match the metals that hold the electrons in our DFT code. If that leaves no O or no metal, the most changed one is added, which is that within 4 Å whose 1s level the defect moves most, up or down. In, Ga and Zn count as bonded to O within 2.65, 2.35 and 2.5 Å, and to H within 2.45, 2.2 and 2.25, and H to O within 1.3. An initial-state shift can have the wrong sign beside a defect: in our first 450 or so defects, r²SCAN's hole added 0.4 to 1.0 eV at a hydroxyl, and took 0.3 to 1.0 eV from a metal with trapped electrons, 0.2 ± 0.1 from a hydride's metal and 0.1 ± 0.2 from an O beside a vacancy. Beside a charged defect that was alone, with no free carriers, the shifts would be roughly 0.2 eV higher for each positive charge and lower for each negative one, which can be 100% of them, and that isn't added. The few drawn atoms leave the zero of the shifts with a hole unsure by about 0.04 eV, or 8% of a shift of 0.5 eV. In five defects' cells, a cutoff of 600 eV or four k-points moved r²SCAN's shifts by at most 0.01 eV, or 2% of their mean size. Between gases, such shifts were within about 5% of those of PySCF with all electrons, though each metal had only two or three gases. No larger cell was tried, and no second code has repeated a film. Against hydroxyls' measured O 1s shifts in eight crystalline hydroxides and oxyhydroxides, r²SCAN's were 14% (0.16 eV) off on average, mostly too small, which passes our bar of 25%. LAK's and HSE06's were 12% off. In amorphous InGaZnO₄, ZnGa₂O₄ and ZnAl₂O₄, seven separations of O 1s from a metal's line, less the same in that metal's own oxide, were 92% (0.23 eV) off in r²SCAN, which misses that bar, though the sources themselves scatter by 0.1 to 0.3 eV. The shifts of metal–metal bonds in GaSe and InSe had the right sign and were 33% too small, but are too few for a test. No shift at a vacancy or a hydride was checked."], "members": [{"member": "cell 1, site 134, O 126 (In2)", "r²SCAN": 1.07, "LAK": 1.19, "HSE06": 1.07}, {"member": "cell 2, site 149, O 96 (In3)", "r²SCAN": 1.4, "LAK": 1.52, "HSE06": 1.4}, {"member": "cell 3, site 81, O 88 (InGa)", "note": "Its form leaves a lasting rearrangement of the film.", "r²SCAN": 1.31, "LAK": 1.42, "HSE06": 1.32}, {"member": "cell 4, site 80, O 81 (In2Ga)", "r²SCAN": 1.77, "LAK": 1.94, "HSE06": 1.77}, {"member": "cell 5, site 160, O 168 (Ga2)", "note": "Its form leaves a lasting rearrangement of the film.", "r²SCAN": 1.29, "LAK": 1.4, "HSE06": 1.28}, {"member": "cell 6, site 78, O 159 (In2Ga)", "r²SCAN": 1.89, "LAK": 2.03, "HSE06": 1.91}, {"member": "cell 7, site 164, O 153 (In3)", "r²SCAN": 2.26, "LAK": 2.42, "HSE06": 2.29}, {"member": "cell 8, site 99, O 127 (In2)", "r²SCAN": 1.41, "LAK": 1.58, "HSE06": 1.42}], "agreement": {"margin": 0.05, "all methods": {"on_each_member's_sign": {"agree": 8, "disagree": 0}, "on_each_pair's_order": {"agree": 26, "disagree": 0, "too_close_to_tell": 2}}, "LAK against r²SCAN": {"on_each_member's_sign": {"agree": 8, "disagree": 0}, "on_each_pair's_order": {"agree": 26, "disagree": 0, "too_close_to_tell": 2}, "mean_difference": 0.137, "mean_absolute_difference_as_percent_of_the_mean_size": 8.9, "mean_absolute_difference_in_changes_between_members_as_percent_of_their_mean_size": 6.8}, "HSE06 against r²SCAN": {"on_each_member's_sign": {"agree": 8, "disagree": 0}, "on_each_pair's_order": {"agree": 26, "disagree": 0, "too_close_to_tell": 2}, "mean_difference": 0.0075, "mean_absolute_difference_as_percent_of_the_mean_size": 0.6, "mean_absolute_difference_in_changes_between_members_as_percent_of_their_mean_size": 3.3}}}, {"quantity": "the O 1s shift of the most changed O within 4 Å at charge 0, with the hole, in eV", "methods_and_checks": ["Plane-wave PAW DFT in VASP 6.6.1, with the potentials In_d, Ga_d_GW, Zn, O and H, at 450 eV, in a periodic amorphous cell of about 72 metal atoms, made self-consistent at the one k-point (¼, ¼, ¼). Each run begins with a rough one in PBEsol, which in a charged cell gives a BRMIX warning, as it starts from neutral atoms. Every run is a single point at a structure that r²SCAN relaxed in our DFT code, in a cell that a learned potential had quenched. A defect's structure is a minimum from a search about one site. It needn't be the lowest there, nor its charge the stable one. The cell has one defect for about 100 O, and a uniform background cancels any charge. Its O are matched to the perfect film's by the least movement, which also names any vacant site, and a distance from the defect is from the nearest of that site and its H. r²SCAN and LAK are meta-GGAs, and HSE06 is a screened hybrid. A shift is a core electron's binding energy, as XPS sees it, less its element's mean in the perfect cell. An initial-state shift has no hole, and is that of the depth of r²SCAN's 1s level, for the metals too. A shift with the hole comes from the cost in total energy of taking an electron from one atom's O 1s, In 3d, Ga 2p or Zn 2p shell and out of the cell, while the valence electrons relax, without spin, and the atoms and the other core electrons are held. That cost less the 1s level's depth is set against its mean over eight O, or two atoms of that metal, drawn at random from the perfect cell, and the difference is added to the initial-state shift. A defect's cell is aligned with the perfect one on the levels of the half of the atoms that lie furthest from the defect. The atoms described are any hydroxyl's O, the nearest metal to any H on metal and, where electrons are trapped, the nearby metal or pair of metals whose spheres gain most s electrons in r²SCAN. Beside an H, those must also match the metals that hold the electrons in our DFT code. If that leaves no O or no metal, the most changed one is added, which is that within 4 Å whose 1s level the defect moves most, up or down. In, Ga and Zn count as bonded to O within 2.65, 2.35 and 2.5 Å, and to H within 2.45, 2.2 and 2.25, and H to O within 1.3. An initial-state shift can have the wrong sign beside a defect: in our first 450 or so defects, r²SCAN's hole added 0.4 to 1.0 eV at a hydroxyl, and took 0.3 to 1.0 eV from a metal with trapped electrons, 0.2 ± 0.1 from a hydride's metal and 0.1 ± 0.2 from an O beside a vacancy. Beside a charged defect that was alone, with no free carriers, the shifts would be roughly 0.2 eV higher for each positive charge and lower for each negative one, which can be 100% of them, and that isn't added. The few drawn atoms leave the zero of the shifts with a hole unsure by about 0.04 eV, or 8% of a shift of 0.5 eV. In five defects' cells, a cutoff of 600 eV or four k-points moved r²SCAN's shifts by at most 0.01 eV, or 2% of their mean size. Between gases, such shifts were within about 5% of those of PySCF with all electrons, though each metal had only two or three gases. No larger cell was tried, and no second code has repeated a film. Against hydroxyls' measured O 1s shifts in eight crystalline hydroxides and oxyhydroxides, r²SCAN's were 14% (0.16 eV) off on average, mostly too small, which passes our bar of 25%. LAK's and HSE06's were 12% off. In amorphous InGaZnO₄, ZnGa₂O₄ and ZnAl₂O₄, seven separations of O 1s from a metal's line, less the same in that metal's own oxide, were 92% (0.23 eV) off in r²SCAN, which misses that bar, though the sources themselves scatter by 0.1 to 0.3 eV. The shifts of metal–metal bonds in GaSe and InSe had the right sign and were 33% too small, but are too few for a test. No shift at a vacancy or a hydride was checked."], "members": [{"member": "cell 1, site 134, O 81 (In2Ga2)", "r²SCAN": 0.13, "LAK": 0.12, "HSE06": 0.12}, {"member": "cell 2, site 149, O 96 (In4)", "r²SCAN": -0.3, "LAK": -0.31, "HSE06": -0.29}, {"member": "cell 3, site 81, O 113 (In2Ga)", "r²SCAN": 0.08, "LAK": 0.09, "HSE06": 0.07}, {"member": "cell 4, site 80, O 107 (In2Ga)", "note": "Its form leaves a lasting rearrangement of the film. Its form relaxes to another structure in HSE06.", "r²SCAN": -0.19, "LAK": -0.2, "HSE06": -0.19}, {"member": "cell 5, site 160, O 158 (InGa2)", "r²SCAN": 0.03, "LAK": 0.03, "HSE06": 0.01}, {"member": "cell 6, site 78, O 100 (In4)", "r²SCAN": 0.4, "LAK": 0.4, "HSE06": 0.43}, {"member": "cell 7, site 164, O 132 (In4)", "r²SCAN": -0.02, "LAK": -0.03, "HSE06": -0.02}, {"member": "cell 8, site 99, O 122 (In4)", "note": "Its form leaves a lasting rearrangement of the film.", "r²SCAN": -0.84, "LAK": -0.86, "HSE06": -0.86}], "agreement": {"margin": 0.05, "all methods": {"on_each_member's_sign": {"agree": 6, "disagree": 0, "too_close_to_tell": 2}, "on_each_pair's_order": {"agree": 25, "disagree": 0, "too_close_to_tell": 3}}, "LAK against r²SCAN": {"on_each_member's_sign": {"agree": 6, "disagree": 0, "too_close_to_tell": 2}, "on_each_pair's_order": {"agree": 25, "disagree": 0, "too_close_to_tell": 3}, "mean_difference": -0.00625, "mean_absolute_difference_as_percent_of_the_mean_size": 3.5, "mean_absolute_difference_in_changes_between_members_as_percent_of_their_mean_size": 2.5}, "HSE06 against r²SCAN": {"on_each_member's_sign": {"agree": 6, "disagree": 0, "too_close_to_tell": 2}, "on_each_pair's_order": {"agree": 25, "disagree": 0, "too_close_to_tell": 3}, "mean_difference": -0.0025, "mean_absolute_difference_as_percent_of_the_mean_size": 5.0, "mean_absolute_difference_in_changes_between_members_as_percent_of_their_mean_size": 4.6}}}, {"quantity": "the Ga 2p shift of the nearest metal to an H on metal at charge +2, with the hole, in eV", "methods_and_checks": ["Plane-wave PAW DFT in VASP 6.6.1, with the potentials In_d, Ga_d_GW, Zn, O and H, at 450 eV, in a periodic amorphous cell of about 72 metal atoms, made self-consistent at the one k-point (¼, ¼, ¼). Each run begins with a rough one in PBEsol, which in a charged cell gives a BRMIX warning, as it starts from neutral atoms. Every run is a single point at a structure that r²SCAN relaxed in our DFT code, in a cell that a learned potential had quenched. A defect's structure is a minimum from a search about one site. It needn't be the lowest there, nor its charge the stable one. The cell has one defect for about 100 O, and a uniform background cancels any charge. Its O are matched to the perfect film's by the least movement, which also names any vacant site, and a distance from the defect is from the nearest of that site and its H. r²SCAN and LAK are meta-GGAs, and HSE06 is a screened hybrid. A shift is a core electron's binding energy, as XPS sees it, less its element's mean in the perfect cell. An initial-state shift has no hole, and is that of the depth of r²SCAN's 1s level, for the metals too. A shift with the hole comes from the cost in total energy of taking an electron from one atom's O 1s, In 3d, Ga 2p or Zn 2p shell and out of the cell, while the valence electrons relax, without spin, and the atoms and the other core electrons are held. That cost less the 1s level's depth is set against its mean over eight O, or two atoms of that metal, drawn at random from the perfect cell, and the difference is added to the initial-state shift. A defect's cell is aligned with the perfect one on the levels of the half of the atoms that lie furthest from the defect. The atoms described are any hydroxyl's O, the nearest metal to any H on metal and, where electrons are trapped, the nearby metal or pair of metals whose spheres gain most s electrons in r²SCAN. Beside an H, those must also match the metals that hold the electrons in our DFT code. If that leaves no O or no metal, the most changed one is added, which is that within 4 Å whose 1s level the defect moves most, up or down. In, Ga and Zn count as bonded to O within 2.65, 2.35 and 2.5 Å, and to H within 2.45, 2.2 and 2.25, and H to O within 1.3. An initial-state shift can have the wrong sign beside a defect: in our first 450 or so defects, r²SCAN's hole added 0.4 to 1.0 eV at a hydroxyl, and took 0.3 to 1.0 eV from a metal with trapped electrons, 0.2 ± 0.1 from a hydride's metal and 0.1 ± 0.2 from an O beside a vacancy. Beside a charged defect that was alone, with no free carriers, the shifts would be roughly 0.2 eV higher for each positive charge and lower for each negative one, which can be 100% of them, and that isn't added. The few drawn atoms leave the zero of the shifts with a hole unsure by about 0.04 eV, or 8% of a shift of 0.5 eV. In five defects' cells, a cutoff of 600 eV or four k-points moved r²SCAN's shifts by at most 0.01 eV, or 2% of their mean size. Between gases, such shifts were within about 5% of those of PySCF with all electrons, though each metal had only two or three gases. No larger cell was tried, and no second code has repeated a film. Against hydroxyls' measured O 1s shifts in eight crystalline hydroxides and oxyhydroxides, r²SCAN's were 14% (0.16 eV) off on average, mostly too small, which passes our bar of 25%. LAK's and HSE06's were 12% off. In amorphous InGaZnO₄, ZnGa₂O₄ and ZnAl₂O₄, seven separations of O 1s from a metal's line, less the same in that metal's own oxide, were 92% (0.23 eV) off in r²SCAN, which misses that bar, though the sources themselves scatter by 0.1 to 0.3 eV. The shifts of metal–metal bonds in GaSe and InSe had the right sign and were 33% too small, but are too few for a test. No shift at a vacancy or a hydride was checked."], "members": [{"member": "cell 3, site 81, Ga 58 (3 O and 1 H)", "note": "Its form leaves a lasting rearrangement of the film.", "r²SCAN": 0.59, "LAK": 0.56, "HSE06": 0.64}, {"member": "cell 4, site 80, Ga 65 (3 O and 1 H)", "r²SCAN": 0.51, "LAK": 0.46, "HSE06": 0.52}, {"member": "cell 5, site 160, Ga 64 (4 O and 1 H)", "note": "Its form leaves a lasting rearrangement of the film.", "r²SCAN": -0.01, "LAK": 0.01, "HSE06": 0.01}, {"member": "cell 7, site 164, Ga 62 (3 O and 1 H)", "r²SCAN": 0.23, "LAK": 0.25, "HSE06": 0.21}, {"member": "cell 8, site 99, Ga 62 (3 O and 1 H)", "r²SCAN": 0.23, "LAK": 0.23, "HSE06": 0.24}], "agreement": {"margin": 0.05, "all methods": {"on_each_member's_sign": {"agree": 4, "disagree": 0, "too_close_to_tell": 1}, "on_each_pair's_order": {"agree": 9, "disagree": 0, "too_close_to_tell": 1}}, "LAK against r²SCAN": {"on_each_member's_sign": {"agree": 4, "disagree": 0, "too_close_to_tell": 1}, "on_each_pair's_order": {"agree": 9, "disagree": 0, "too_close_to_tell": 1}, "mean_difference": -0.008, "mean_absolute_difference_as_percent_of_the_mean_size": 7.6, "mean_absolute_difference_in_changes_between_members_as_percent_of_their_mean_size": 12.8}, "HSE06 against r²SCAN": {"on_each_member's_sign": {"agree": 4, "disagree": 0, "too_close_to_tell": 1}, "on_each_pair's_order": {"agree": 9, "disagree": 0, "too_close_to_tell": 1}, "mean_difference": 0.014, "mean_absolute_difference_as_percent_of_the_mean_size": 7.0, "mean_absolute_difference_in_changes_between_members_as_percent_of_their_mean_size": 10.1}}}]}